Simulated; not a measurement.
{"fragment": "Al(N(CH3)2)", "formula": "AlC2H6N", "face": "CoAl(110)", "about": "Part of a network of reactions for the thermal atomic layer deposition of CoAl on itself. The slab was cut from the crystal at rev-vdW-DF2's lattice (a = 2.839 Å), and is 6.2 Å thick, with its lowest 50% of atoms held and Al and Co outermost. It's the face that NiAl and RhAl have lowest in rev-vdW-DF2, and its surface energy is 5% above that of CoAl's own lowest, (210), at the middle of the film's range of chemical potentials. In rev-vdW-DF2's tests of this slab with Cl, CO and an adatom, a finer k-mesh than the energies' moved an energy of adsorption by up to 0.02 eV (0.8%), a wider cell (where the site was the same) by 0.006 eV (0.3%), and more held layers by 0.04 eV (1.9%), where the percentages are of those energies' mean size. The clean slab has no moment in rev-vdW-DF2, but r²SCAN+rVV10 has a magnetic state that is 41 meV an atom lower, which isn't used.", "method": "Plane-wave PAW DFT. rev-vdW-DF2 made the structures and vibrations, from starts that learned potentials proposed, and r²SCAN+rVV10, optB88-vdW and RPBE are single points on those structures. optB88-vdW is close kin to rev-vdW-DF2, so their agreement shows little, and RPBE has no dispersion, so it binds large fragments too weakly. A star marks what is adsorbed. Each fragment is alone in its cell on a clean face, where a film that grows is crowded and rough. Energies are electronic, with no zero-point energy unless they say so. The slab is Al32Co32, with its lowest 32 atoms held, in a cell of 0.91 nm² by 25 Å, with a dipole correction. Its k-mesh is 2×2 shifted for structures and 3×3 shifted for energies, which are extrapolated from a Gaussian smearing of 0.2 eV. Each energy had a search for lower electronic states. rev-vdW-DF2's also tested for a magnet, and the other methods have spin only where it found one. Free molecules and solids were relaxed in rev-vdW-DF2 too, in cells and meshes of their own, and each method has one cutoff for them and the slab. Atoms count as bonded within 1.22 times the sum of their covalent radii plus 0.1 Å, and hollows of different stacking aren't told apart. Wavenumbers are with the slab held still, so by the reduced mass the stretch of a bond to one of its atoms is too low, by up to about half where that atom is much the lighter.", "search": "The learned potential PET-MAD relaxed 112 starts, which were made by docking it at random sites. It then tried 64 changes to the lowest. Another learned potential relaxed 144 more starts. DFT relaxed 2 of the proposed structures.", "known_errors": ["Against 9 binding energies of H, O and small molecules on Ru, Rh and Ir, derived from measurements, the mean absolute error was 0.33 eV (29% of the mean size) in rev-vdW-DF2, 0.49 (43%) in r²SCAN+rVV10, 0.33 (29%) in optB88-vdW and 0.29 (25%) in RPBE. In rev-vdW-DF2, all of them were too strong. RPBE's error is mostly that of NH₃ and two alkanes, which it binds too weakly or not at all. In rev-vdW-DF2, 7 differences between them of over 0.2 eV (0.61 on average) were 25% off, and 100% had the right sign. So rev-vdW-DF2 missed our pass mark (0.2 eV and 25%, with differences under 50% off and 85% right in sign). Trends between faces are barely tested. No measured case had a halogen, a precursor or a large ligand, or was on Mo or a compound.", "In all 26 whole reactions that were checked against tabulated enthalpies (of metal halides, carbonyls and RuO₄), all four methods put the way from the gaseous precursor to the film too far uphill, by a mean 1.6 to 1.9 eV a molecule (47% to 57% of the mean size). Their spread doesn't show this error, and how it's shared among the steps is unknown.", "A random 75 early fragments were searched again, about three times as hard and from another seed. In rev-vdW-DF2 that found a state over 0.1 eV lower (3% of a mean formation energy) in 6 of them, by at most 0.8 eV. The larger ones among them had had about 50 to 65 starts on PET-MAD, where later ones have 112."], "first_starts_that_became_something_else_on_PET-MAD": {"Al* + N(CH3)2*": 1}, "formation_energy_eV": {"reaction": "Al(solid) + 2 CH4(g) + NH3(g) → Al(N(CH3)2)* + 2.5 H2(g)", "rev-vdW-DF2": 0.0, "r²SCAN+rVV10": 0.11, "optB88-vdW": -0.14, "RPBE": 0.81, "range": "0.95 eV, 358% of their mean size (0.25 eV without RPBE)", "signs": "differ"}, "in_rev-vdW-DF2": {"bonded": "Al to 2 Al and 2 Co", "bonds_to_the_slab_Å": {"Al1–Co(s)": [2.36, 2.36], "Al1–Al(s)": [2.75, 2.76]}, "own_bonds_Å": {"Al1–N6": 1.78, "C2–N6": 1.45, "N6–C7": 1.45}, "bader_charge_e": 0.87, "bader_charges_e": {"Al1": 1.62, "C2": 0.35, "N6": -1.42, "C7": 0.35}, "work_function_eV": {"clean": 5.0, "with_it": 4.5}, "d_band_centre_of_the_bonded_atoms_when_clean_eV": -0.72, "largest_move_of_a_slab_atom_Å": 0.1, "wavenumbers_cm-1": "26 41 45 119 151 174 209 236 241 283 376 653 976 1053 1073 1120 1157 1260 1397 1421 1421 1429 1447 1467 2869 2874 2900 2910 2983 2983", "structure_Å": "Al1 0.00 0.00 1.74; C2 -0.72 -0.99 4.32; H3 -1.23 -1.72 3.67; H4 -0.03 -1.54 4.98; H5 -1.49 -0.51 4.96; N6 -0.02 0.00 3.52; C7 0.67 1.00 4.33; H8 1.19 1.73 3.68; H9 1.42 0.54 4.99; H10 -0.04 1.56 4.97; Al(s) -1.69 1.20 -0.07; Al(s) 1.70 -1.20 -0.07; Co(s) 0.81 1.14 -0.16; Co(s) -0.80 -1.14 -0.16"}, "run_times": ["a search for a fragment's poses with the learned potential PET-MAD (74 atoms): 449 s on 16 vCPUs (AMD EPYC).", "relaxations with a learned potential, and not DFT (74 atoms): 28 s on one shared H100.", "rev-vdW-DF2 relaxation of a slab, 3 runs (64 to 74 atoms): 17 to 267 s each on 16 vCPUs (AMD EPYC).", "rev-vdW-DF2 single point on a slab, with a search for lower electronic states, 3 runs (64 to 74 atoms): 11 to 359 s each on 16 vCPUs (AMD EPYC).", "r²SCAN+rVV10 single point on a slab, with a search for lower electronic states, 2 runs (64 to 74 atoms): 66 to 139 s each on 16 vCPUs (AMD EPYC).", "optB88-vdW single point on a slab, with a search for lower electronic states, 2 runs (64 to 74 atoms): 23 to 53 s each on 16 vCPUs (AMD EPYC).", "RPBE single point on a slab, with a search for lower electronic states, 2 runs (64 to 74 atoms): 18 to 31 s each on 16 vCPUs (AMD EPYC).", "rev-vdW-DF2 force constants of an adsorbate by finite differences in the DFT code, 2 runs (74 atoms): 428 to 501 s each on 16 vCPUs (AMD EPYC)."]}